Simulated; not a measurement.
{"formula": "TlPbPS4", "space_group": "Pnma", "property": "relaxed structure and formation energy", "method": {"name": "r²SCAN+rVV10", "program": "dft", "known_error": "On compounds with a large volume per atom in our tests, it missed measured formation enthalpies by 0.06 eV per atom and volumes by 1.7% on average. Its competing phases and elements may have used one too. Put on one zero, their energies agreed within 0.13 meV per atom in nine of ten, but about one magnetic run in fifty ended in another state."}, "notes": ["A learned potential took the relaxation's first steps, and DFT finished it. No distortion of lower symmetry was looked for, except any that an order of spins or orbitals brings, so the crystal may be unstable against one.", "The values with spin–orbit coupling rest on a further run, with no atom moved. All the others leave it out. In our tests on four compounds of Pb, formation energies lay 0.12 eV per atom below measured enthalpies on average without the coupling, and 0.03 below with it.", "The hull is built from a list of measured and predicted phases of these elements, in the same method. Most of those were relaxed by a learned potential and then loosely by DFT, which in a few left the potential's cell as it was.", "Without spin–orbit coupling, which lowers free atoms of Tl, Pb, Bi and Po, the cohesive energy is too high.", "A label such as S1 counts that element's sites, in the structure's order.", "Our list of phases has no other structure of this formula, so none was compared.", "The gap in r²SCAN+rVV10 is typically 20 to 30% too narrow, by our tests.", "With spin–orbit coupling a gap in r²SCAN+rVV10 is usually too narrow, so it needn't be nearer the real one than the gap without."], "values": {"formation_energy_eV_per_atom": -0.553, "energy_above_hull_meV_per_atom": 0, "cohesive_energy_eV_per_atom": 3.6, "band_gap_eV": 2.25, "gap_is_direct": false, "least_direct_gap_eV": 2.27, "density_g_per_cm3": 5.42, "volume_Å3_per_atom": 24.97, "magnetic_order": "none", "formation_energy_with_spin_orbit_eV_per_atom": -0.492, "band_gap_with_spin_orbit_eV": 2.06, "least_direct_gap_with_spin_orbit_eV": 2.08, "dimensions_of_bonding": 3, "is_polar": false, "nearest_neighbours_Å": {"P–S": 2.04, "Pb–S": 2.87, "Tl–S": 3.2}, "neighbours": {"Tl": "8 S at 3.20 to 3.40 Å [1 more S at 4.02 Å]", "Pb": "8 S at 2.87 to 3.39 Å [1 more S at 3.96 Å]", "P": "4 S (2 at 2.04 and 2 at 2.05 Å)", "S1": "1 P at 2.05 Å, 3 Pb (1 at 2.92 and 2 at 3.39 Å) and 1 Tl at 3.34 Å", "S2": "1 P at 2.05 Å, 1 Pb at 2.87 Å (P–S–Pb 89°) and 3 Tl (1 at 3.33 and 2 at 3.40 Å)", "S3": "1 P at 2.04 Å, 2 Pb at 3.06 and 3.11 Å and 2 Tl at 3.20 and 3.29 Å"}, "shortest_distances_of_other_pairs_Å": {"Pb–P": 3.5, "Tl–P": 3.68}, "lowest_mixture_of_other_formulas": [{"formula": "Pb3P2S8", "space_group": "P2_13", "share_of_atoms": 0.619, "formation_energy_eV_per_atom": -0.54, "structure_is_from": "the Materials Project"}, {"formula": "Tl3PS4", "space_group": "Pnma", "share_of_atoms": 0.381, "formation_energy_eV_per_atom": -0.512, "structure_is_from": "the Materials Project"}], "energy_above_that_mixture_meV_per_atom": -24}, "measured": ["Measured at an unlisted temperature: a = 12.098 Å, b = 6.582 Å and c = 8.809 Å (Belkyal et al., Acta Crystallographica E, 2006; COD 2210774). The relaxed volume is 0.3% smaller. In the measured cell, the relaxed fractional coordinates put every atom within 0.06 Å of its measured place.", "Measured: density 5.405 g/cm³ (orthorhombic, X-ray density).", "Measured: volume 25.05 Å³/atom (293 K, diffraction)."], "structure": {"cell": {"a": 12.284, "b": 6.571, "c": 8.663}, "sites": [["Tl", "4c", 0.1063, 0.25, 0.1263], ["Pb", "4c", 0.1313, 0.25, 0.6066], ["P", "4c", 0.3468, 0.25, 0.8738], ["S", "4c", 0.432, 0.25, 0.0776], ["S", "4c", 0.4489, 0.25, 0.6873], ["S", "8d", 0.2469, 0.0014, 0.8641]], "relaxed_in": "r²SCAN+rVV10", "before_relaxation": {"source": "a measured one from the Crystallography Open Database", "space_group": "Pnma", "cell": {"a": 12.098, "b": 6.582, "c": 8.809}, "sites": [["Tl", "4c", 0.1028, 0.25, 0.1279], ["Pb", "4c", 0.1327, 0.25, 0.605], ["P", "4c", 0.3444, 0.25, 0.8748], ["S", "4c", 0.4309, 0.25, 0.0748], ["S", "4c", 0.4489, 0.25, 0.6937], ["S", "8d", 0.2446, 0.001, 0.8644]]}}, "notes_on_the_results": {"notes": ["Through its 8 S, Tl shares faces with 2 Pb, edges with 2 Tl, 4 Pb and 3 P, and corners with 6 Tl and 2 P. Through its 8 S, Pb shares faces with 2 Tl, edges with 4 Tl, 2 Pb and 4 P, and corners with 6 Pb. Through its 4 S, P shares edges with 3 Tl and 4 Pb, and corners with 2 Tl.", "The formation energy is relative to hcp Tl, fcc Pb, black P (measured enthalpies usually start from red P or else from white P, which lies higher) and orthorhombic S₈.", "The relaxed crystal is itself among the listed phases, one from the Materials Project, and the Materials Project or the COD lists a sample in its space group.", "No moments survive from a start with parallel spins.", "The band gap is indirect, from a point near k = (0, 0.09, 0) to Γ. At their nearest, the two edges' k-points lie 0.09 Å⁻¹ apart. The least direct gap lies at Γ. Here k is in the reciprocal axes of the conventional cell."]}, "run_times": {"relaxation_and_ground_state": ["r²SCAN+rVV10 single point, 2 runs (28 atoms): 21 s (12 k-points) and 75 s (18 k-points, spin-polarised) on 4 vCPUs (Intel Xeon).", "r²SCAN+rVV10 relaxation, 2 runs (28 atoms): 40 s (72 k-points, 2 steps) and 68 s (18 k-points, 8 steps) on 4 vCPUs (Intel Xeon).", "r²SCAN+rVV10 single point with band energies, 3 runs (28 atoms, 18 k-points): from 42 s (bands at 17 k-points) to 69 s (bands at 36 k-points) on 4 vCPUs (Intel Xeon), summing to 2.8 min.", "r²SCAN+rVV10+SOC single point with band energies (28 atoms, 12 k-points, bands at 12 k-points): 4 s on one H100 GPU.", "r²SCAN+rVV10+SOC single point with band energies (28 atoms, 12 k-points, with a search for the band edges over many further k-points): 24 s on 16 vCPUs (AMD EPYC).", "Together these used 31 vCPU-minutes and 4 s of an H100."]}}